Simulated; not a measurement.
{"material": "amorphous Co₆₆Hf₁₆Nb₁₁Ta₇", "nominal_atomic_percent": {"Co": 66.0, "Hf": 16.0, "Nb": 11.0, "Ta": 7.0}, "how_its_cells_were_made": "The learned potential PET-OMat-S 1.0 cooled 4 melts of about 100 atoms (starting temperature 1800 to 2200 K) at 14 to 49 K/ps, with its pressure corrected to DFT's, to 45% of their starting temperature, and then to 300 K in a few ps. VASP, in r²SCAN at one k-point, with collinear spin from a ferromagnetic start, then relaxed each glass's atoms and volume at 0 K. So fast a quench leaves more disorder than a real glass has, and the composition may really crystallise or unmix.", "cell": "Number 2 of 4. One cell's values scatter about the glass's.", "atoms_in_the_cell": {"Co": 66, "Hf": 16, "Nb": 11, "Ta": 7}, "structure": {"method": "A learned potential's quench, relaxed in r²SCAN by VASP.", "cubic_cell_side_angstrom": 11.076, "positions_angstrom": {"Co": [[7.14, 2.75, 2.67], [2.58, 2.18, 0.99], [4.02, 4.2, 1.02], [2.92, 8.59, 2.67], [1.28, 9.15, 0.81], [9.65, 6.73, 8.37], [0.99, 0.26, 8.51], [6.22, 7.32, 6.76], [6.38, 6.25, 4.68], [8.23, 8.27, 5.3], [10.65, 9.36, 4.51], [4.84, 1.99, 1.97], [9.77, 7.2, 3.87], [2.56, 2.44, 9.41], [5.69, 1.86, 4.45], [0.89, 0.58, 1.52], [6.22, 9.96, 7.21], [5.66, 6.22, 2.11], [1.42, 10.18, 3.28], [2.95, 6.54, 9.84], [6.61, 8.26, 0.32], [7.35, 3.68, 4.96], [0.08, 1.33, 6.46], [2.47, 4.01, 2.83], [8.14, 1.39, 4.41], [5.09, 6.4, 10.89], [4.3, 7.26, 3.97], [2.3, 1.87, 7.1], [8.73, 3.7, 1.16], [0.86, 6.11, 8.99], [7.37, 7.78, 2.73], [3.13, 10.72, 1.69], [3.64, 3.37, 5.61], [6.74, 10.79, 5.19], [0.43, 1.55, 10.43], [1.0, 6.7, 0.48], [4.45, 2.5, 8.07], [4.54, 6.41, 8.21], [2.17, 6.89, 7.1], [6.07, 8.62, 4.56], [4.59, 2.2, 10.63], [1.94, 8.36, 4.79], [3.47, 10.58, 8.08], [5.47, 0.57, 9.07], [10.11, 9.4, 8.36], [7.01, 1.57, 0.32], [4.53, 4.42, 9.6], [6.51, 2.99, 9.25], [0.67, 7.8, 2.77], [10.91, 3.19, 0.7], [3.49, 8.56, 0.24], [8.54, 8.18, 10.05], [10.27, 5.1, 4.72], [6.65, 0.46, 2.68], [10.82, 7.88, 10.14], [9.69, 0.94, 8.36], [9.62, 3.18, 3.48], [4.26, 5.9, 5.9], [0.05, 5.25, 6.93], [10.42, 9.98, 2.14], [5.18, 8.61, 2.09], [8.61, 4.04, 8.16], [8.05, 10.08, 0.91], [0.68, 2.53, 2.69], [8.04, 8.37, 7.71], [7.66, 6.22, 0.6]], "Hf": [[5.08, 8.71, 9.26], [4.99, 4.29, 3.61], [9.82, 5.33, 10.54], [3.97, 8.56, 6.38], [1.62, 10.49, 6.05], [8.11, 5.33, 2.99], [2.8, 1.49, 3.69], [8.41, 5.84, 6.27], [7.04, 6.03, 9.13], [7.15, 1.61, 7.16], [0.22, 3.2, 8.45], [1.08, 3.37, 5.26], [1.79, 8.76, 8.91], [10.9, 7.78, 6.4], [7.75, 10.58, 9.39], [5.4, 10.75, 0.56]], "Nb": [[4.42, 0.81, 6.25], [9.16, 1.2, 1.75], [1.86, 4.36, 10.79], [10.49, 10.35, 10.61], [4.51, 10.35, 3.85], [10.68, 0.82, 4.15], [3.14, 6.37, 1.67], [0.22, 5.24, 2.35], [8.39, 9.93, 3.44], [2.18, 5.95, 4.66], [2.66, 0.12, 10.4]], "Ta": [[5.79, 4.28, 6.81], [9.22, 10.51, 6.34], [9.42, 2.89, 6.04], [6.38, 4.1, 0.48], [2.76, 4.56, 7.66], [9.57, 7.84, 1.3], [8.85, 2.4, 10.06]]}}, "density": {"method": "The volume that VASP's r²SCAN gave after the learned potential's quench.", "known_error": "Against 31 measured amorphous metals it was 3% high on average, and its root-mean-square error in a change was 9%.", "g_per_cm3": 11.0}}